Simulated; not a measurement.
{"property": "migration barrier of a dopant or an impurity", "host": "YOF", "host_structure": "rhombohedral", "guest": "H", "defect": "interstitial H", "charge": -1, "unpaired_electrons": 0, "choice_of_charge": "A rough first look in r²SCAN tried the charges +1 and −1. This one was taken as the lowest of those over part of the gap. It needn't be the stable one at a given Fermi level.", "definition": "The highest point of the lowest path that was found on which the guest can travel without end in at least one direction, counted from the defect's lowest form (a form is a relaxed local minimum), at a fixed charge and spin. As for diffusion in equilibrium, the path needn't pass through that form, though a guest that starts there has to get out of it first. The guest may take a host atom's site while that atom stays beside it (within 3.3 Å for the lowest form, unless the path has a lower one, and about 4.7 Å on the way, or 0.3 Å more in the larger cell). It leaves out the energy to form the defect, and any trapping at others.", "method": "Plane-wave PAW DFT in our DFT code, on the host's r²SCAN lattice, with the supercell fixed and all atoms free. Forms were relaxed from many starts and joined by climbing-image elastic bands, in r²SCAN at 420 eV, in 96 sites with one mean-value k-point. The search then went on from its low forms and hops in 288 sites with the Γ point. In all it took 71 relaxations and 41 bands in r²SCAN. r²SCAN's barrier is from single points on the deciding structures, at 520 eV with one mean-value k-point. HSE06's adds to each of those the change from r²SCAN to HSE06 in the 96-site cell, where both relaxed the forms and the bands. HSE06 had no search of its own. The barrier has no spin polarisation. Single points at 420 eV, with the searches' k-points, then tested the lowest form and the highest saddle against r²SCAN's triplet and, if that lay under 2.5 eV above, against a start with opposite spins. Warnings about magnetism can come from those. A charged cell has a uniform background, and no correction, which would nearly cancel in a barrier. There is no zero-point, thermal, spin–orbit or added dispersion term.", "known_errors": "Against measured barriers of interstitials, r²SCAN missed 13 in covalent semiconductors, mostly silicon, by 0.11 eV on average (at worst 0.75 too low); 5 of H, Li and He in TiO₂, SnO₂ and In₂O₃ by 0.42 eV on average (at worst 1.15 too low); and 10 loosely measured ones, most in nitrides, by 0.43 eV on average (at worst 1.15 too low). HSE06 did about as well. None was of a halogen or in HfO₂, ZrO₂ or Al₂O₃, and a measured barrier can include trapping or be along a harder direction. The search can miss a lower form or path. A second one, with other random starts and twice the effort, moved 3 of 97 barriers by over 0.1 eV. VASP, on the same structures, came within 0.02 eV of 18 r²SCAN barriers of closed-shell defects in hosts with a gap, on average, and 0.11 at worst.", "migration_barrier_eV": {"r2SCAN": 1.3, "HSE06": 1.34}, "r2SCAN_barrier_is_for_travel": "in all three dimensions", "directions": {"about": "These are r²SCAN's as relaxed, and those by extent count from form A. Directions and planes are in the conventional cell, and stand for their equivalents, which together may span more dimensions than one path does. All but the lowest had a lighter search, and so are upper bounds.", "r2SCAN_barriers_by_extent_of_travel_eV": {"in all three dimensions": 1.31}}, "path": {"about": "Structures and energies here are r²SCAN's as relaxed, before the final single points, and energies count from form A. A letter stands for all of a form's copies by symmetry, and a hop may be taken either way. Up to five of the lowest forms are listed, with those on the path. Other atoms than those named may lie well off their sites.", "forms": {"A": {"r2SCAN_energy_eV": 0.0, "is": "H between the sites. Nearest to the guest are 6 O at 2.46 Å, 6 Y at 2.52 Å and 2 F at 2.52 to 2.53 Å."}, "B": {"r2SCAN_energy_eV": 0.41, "is": "H on a site of F, with a displaced F atom 2.5 Å from it. Nearest to the guest are 4 Y at 2.36 to 2.41 Å, 4 F at 2.47 to 2.54 Å and 3 O at 2.80 Å."}, "C": {"r2SCAN_energy_eV": 1.0, "is": "H on a site of F, with a displaced F atom 2.2 Å from it. Nearest to the guest are 1 Y at 2.19 Å, 1 F at 2.21 Å, 3 Y at 2.39 to 2.47 Å, 1 F at 2.50 Å and 2 O at 2.56 Å."}, "D": {"r2SCAN_energy_eV": 1.01, "is": "H between the sites. Nearest to the guest are 6 F at 2.41 to 2.43 Å, 2 O at 2.43 to 2.44 Å and 6 Y at 2.69 to 2.73 Å."}, "E": {"r2SCAN_energy_eV": 1.64, "is": "H on a site of O, with a displaced O atom 2.3 Å from it. Nearest to the guest are 4 Y at 2.15 to 2.34 Å, 1 O at 2.33 Å, 2 F at 2.50 to 2.51 Å and 1 O at 2.56 Å."}}, "hops": [{"hop": 1, "between": ["A", "C"], "largest_moves": "H by 2.3 Å and F by 2.0 Å", "r2SCAN_energies_along_it_eV": [0.0, 0.24, 0.68, 0.98, 1.14, 1.07, 1.0]}, {"hop": 2, "between": ["C", "D"], "largest_moves": "H by 2.2 Å and F by 1.9 Å", "r2SCAN_energies_along_it_eV": [1.0, 1.13, 1.28, 1.31, 1.28, 1.08, 1.01], "is_the_highest": true}], "a_sequence_of_hops_that_repeats": [1, 2, 2, 1], "at_the_highest_saddle": "Nearest to the guest are 3 F at 2.21 to 2.43 Å, 3 Y at 2.24 to 2.37 Å, 1 O at 2.33 Å, 1 F at 2.69 Å and 1 O at 2.75 Å."}, "r2SCAN_as_relaxed_by_sites_in_the_supercell_eV": {"96": 1.32, "288": 1.3, "96, for the larger cell's form and saddle": 1.32}, "structures": {"about": "The cells are the host's r²SCAN ones. The atoms are those within 4.5 Å of the guest, in Å from it, as r²SCAN relaxed them. The saddle needn't lie beside the lowest form.", "space_group": "R-3m (166)", "conventional_cell_ang": [[3.796, 0.0, 0.0], [-1.898, 3.288, 0.0], [0.0, 0.0, 18.905]], "supercell_ang": [[15.185, 0.0, 0.0], [7.593, 13.151, 0.0], [0.0, 0.0, 18.905]], "lowest_form": ["H 0.00 0.00 0.00", "O -1.98 1.14 -0.89", "O 0.00 2.29 0.90", "O 1.98 1.15 -0.89", "O -1.98 -1.15 0.90", "O 0.00 -2.29 -0.90", "O 1.98 -1.15 0.90", "Y 0.00 2.12 -1.36", "Y -1.84 -1.06 -1.36", "Y -1.84 1.06 1.36", "Y 1.84 1.06 1.36", "Y 1.84 -1.06 -1.36", "Y 0.00 -2.12 1.36", "F 0.00 0.00 2.52", "F 0.00 0.00 -2.53", "F 0.00 2.19 -3.83", "F 1.90 -1.10 -3.83", "F -1.90 1.10 3.83", "F 0.00 -2.19 3.83", "F -1.90 -1.10 -3.83", "F 1.90 1.10 3.83", "O 0.00 4.38 -0.87", "O 3.80 -2.19 -0.87", "O -3.80 2.19 0.87", "O 3.80 2.19 0.87", "O -3.80 -2.19 -0.87", "O 0.00 -4.38 0.87"], "highest_saddle": ["H 0.00 0.00 0.00", "F -0.93 2.00 0.10", "Y 1.74 0.19 1.40", "F 1.98 0.28 -1.03", "Y -0.12 1.30 -1.90", "O -0.11 -0.87 2.15", "Y -1.91 0.30 1.37", "F -2.18 0.18 -1.07", "F 1.79 -1.96 0.40", "O -0.10 -0.84 -2.61", "F -1.99 -1.94 0.42", "F -0.11 -3.03 -0.98", "Y 1.79 -1.90 -2.02", "Y -0.12 -3.01 1.47", "Y -2.01 -1.92 -2.03", "O 1.66 2.40 1.90", "O -2.07 2.51 2.15", "Y -0.18 3.62 1.45", "F -0.03 3.82 -1.02", "O 1.78 2.47 -2.56", "F 3.72 1.39 0.42", "O -1.99 2.47 -2.58", "O 1.80 0.27 3.73", "F -3.89 1.41 0.41", "O -2.00 0.28 3.74", "O 3.68 -0.84 1.99", "Y -0.12 -0.83 4.32", "O -3.87 -0.80 1.98", "Y 3.70 1.38 -2.04"]}, "warnings_in_any_run_including_those_set_aside": {"cutoff_below_recommended": "The cutoff of 420 eV is below the recommended 500 eV.", "neb_end_point": "The first end point is at least 0.597 eV higher than another geometry on the same side of the energy maximum, so the barrier from this end point is underestimated."}, "run_times": ["a first look at one charge, with several r²SCAN relaxations side by side, in our DFT code (97 atoms): 253 s on 16 vCPUs (AMD EPYC).", "a stretch of the search, which is many r²SCAN relaxations and elastic bands, in our DFT code, 2 runs (97 to 289 atoms): 2,417 to 5,044 s each on 16 vCPUs (AMD EPYC).", "r²SCAN single point, in our DFT code, 2 runs (97 atoms): 22 to 25 s each on 16 vCPUs (AMD EPYC).", "r²SCAN single point, at the higher cutoff and on the finer mesh, in our DFT code, 2 runs (289 atoms): 120 to 125 s each on 16 vCPUs (AMD EPYC).", "relaxations in r²SCAN and then in HSE06, in our DFT code (97 atoms): 96 s on 16 vCPUs (AMD EPYC).", "elastic bands in r²SCAN and then in HSE06, with their ends' relaxations, in our DFT code (97 atoms): 445 s on 16 vCPUs (AMD EPYC).", "HSE06 single point, in our DFT code (97 atoms): 77 s on 16 vCPUs (AMD EPYC).", "r²SCAN single points that test a closed shell against spin-polarised states, in our DFT code, 3 runs (97 to 289 atoms): 53 to 197 s each on 16 vCPUs (AMD EPYC)."]}